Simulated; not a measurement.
{"formula": "NiPt2", "space_group": "Immm", "property": "relaxed structure and formation energy", "method": {"name": "r²SCAN", "program": "dft", "known_error": "On magnetic metals in our tests, it missed measured formation enthalpies by 0.08 eV per atom and volumes by 2% on average. Its competing phases and elements may have used any of our builds. Put on one zero, their energies agreed within 0.13 meV per atom in nine of ten, but about one magnetic run in fifty ended in another state."}, "notes": ["A learned potential took the relaxation's first steps, and DFT finished it. No distortion of lower symmetry was looked for, except any that an order of spins or orbitals brings, so the crystal may be unstable against one.", "The values with spin–orbit coupling rest on a further run, with no atom moved and the spins started along c. All the others leave it out.", "The hull is built from a list of measured and predicted phases of these elements, in the same method. Most of those were relaxed by a learned potential and then loosely by DFT, which in a few left the potential's cell as it was.", "In our tests the cohesive energies of 22 transition metals missed by 0.4 eV per atom on average, and a compound carries its elements' errors in proportion.", "The states at the Fermi level are averaged over about 0.1 eV.", "The formation energy is relative to ferromagnetic fcc Ni and fcc Pt.", "r²SCAN can give a metal moments that are too large, or that the real one lacks, and can choose the wrong order."], "values": {"formation_energy_eV_per_atom": -0.069, "energy_above_hull_meV_per_atom": 55, "cohesive_energy_eV_per_atom": 5.41, "band_gap_eV": 0.0, "states_at_fermi_level_per_eV_per_atom": 1.03, "unenhanced_sommerfeld_coefficient_mJ_per_K2_per_mol_of_atoms": 2.44, "density_g_per_cm3": 17.78, "volume_Å3_per_atom": 13.97, "magnetic_order": "ferromagnetic", "kind_of_order_is_decided_in_this_method": true, "net_moment_μB_per_formula_unit": 1.73, "formation_energy_with_spin_orbit_eV_per_atom": -0.062, "band_gap_with_spin_orbit_eV": 0.0, "states_at_fermi_level_with_spin_orbit_per_eV_per_atom": 1.05, "dimensions_of_bonding": 3, "is_polar": false, "nearest_neighbours_Å": {"Pt–Pt": 2.65, "Ni–Pt": 2.66}, "neighbours": {"Ni": "10 Pt (8 at 2.66 and 2 at 2.81 Å) and 2 Ni at 2.73 Å [cuboctahedron]", "Pt": "7 Pt (1 at 2.65, 2 at 2.73 and 4 at 2.74 Å) and 5 Ni (4 at 2.66 and 1 at 2.81 Å) [cuboctahedron]"}, "lowest_mixture_of_other_formulas": [{"formula": "Ni3Pt5", "space_group": "P4/mmm", "share_of_atoms": 0.727, "formation_energy_eV_per_atom": -0.125, "structure_is_from": "Alexandria"}, {"formula": "Ni2Pt7", "space_group": "P-31m", "share_of_atoms": 0.273, "formation_energy_eV_per_atom": -0.093, "structure_is_from": "Alexandria"}], "energy_above_that_mixture_meV_per_atom": 47}, "structure": {"cell": {"a": 2.729, "b": 3.715, "c": 8.269}, "sites": [["Ni", "2a", 0, 0, 0], ["Pt", "4i", 0, 0, 0.3398]], "relaxed_in": "r²SCAN", "before_relaxation": {"source": "a calculated one from the Alexandria database", "space_group": "Immm", "cell": {"a": 2.732, "b": 3.799, "c": 8.275}, "sites": [["Ni", "2a", 0, 0, 0], ["Pt", "4i", 0, 0, 0.3383]]}}, "notes_on_the_results": {"notes": ["The crystal lies 55 meV per atom above another structure of this formula, one from Alexandria in space group I4/mmm. That structure has a formation energy of −0.125 eV per atom and 13.9 Å³ per atom, and is listed with 3 atoms in its primitive cell. On its own mesh of k-points, that structure's gap is zero in r²SCAN."]}, "run_times": {"relaxation_and_ground_state": ["The learned potential PET-OMat, first guess at the structure, which DFT may not use (3 atoms): 7 s on 4 vCPUs (AMD EPYC).", "r²SCAN single point, 15 runs: from 6 s (3 atoms, 192 k-points, spin-polarised) to 32 s (12 atoms, 240 k-points, spin-polarised, light settings) on 4 vCPUs (AMD EPYC), summing to 3.7 min.", "r²SCAN single point, 3 runs (spin-polarised): from 20 s to 49 s (both of those: 6 atoms, 3,200 k-points) on 16 vCPUs (AMD EPYC), summing to 1.8 min.", "r²SCAN relaxation (3 atoms, 960 k-points, spin-polarised, 6 steps): 21 s on 4 vCPUs (AMD EPYC).", "r²SCAN relaxation, 7 runs (spin-polarised): from 11 s (6 atoms, 420 k-points, 6 steps) to 56 s (6 atoms, 3,200 k-points, 5 steps) on 16 vCPUs, summing to 3.0 min.", "r²SCAN single point with band energies (3 atoms, 6,400 k-points, bands at 711 k-points, spin-polarised): 19 s on 16 vCPUs (AMD EPYC).", "r²SCAN single point with density of states (3 atoms, 3,087 k-points, spin-polarised): 15 s on 16 vCPUs (AMD EPYC).", "r²SCAN+SOC single point with density of states (3 atoms, 3,087 k-points): 28 s on 16 vCPUs (AMD EPYC).", "Together these used 1.8 vCPU-hours."]}}